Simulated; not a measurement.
{"formula": "Cs2PdC2", "space_group": "P-3m1", "property": "orbital make-up of the electronic states", "method": {"name": "r²SCAN, with Löwdin's projections of the states", "program": "our DFT code", "known_error": "In our tests on 61 crystals, our DFT code and VASP agreed within 0.05 eV on a centre and 1 point on a share nine times in ten, but another choice of orbitals often changes a share by 10 to 60% of itself, and typically moves a centre by 0.1 eV, or by 0.3 for an early metal's d and 0.7 for a metal's p."}, "notes": ["Our DFT code projects the states on free atoms' orbitals, made orthogonal by Löwdin's method, and our own script averages over energy, so counts and shares are approximate.", "A shell's centre is the mean energy of the middle 80% of its filled states, over all its element's atoms, and its marks are the means around their 10% and 90% points. Its count includes its share of the bonds, so a formally empty shell has one too.", "Energies are from the valence-band top, and states are counted down to −12 eV, or −17 for Cs 5p and C 2p. A shell may have gaps between its marks, so its centre is a mean and needn't be a level. Weight in a distant band can pull a mark far out, and the centre too.", "The shares of the highest filled and the lowest empty state are means over any states that are degenerate with them. Those within 0.3 eV can differ, since a flatter band nearby can outweigh that state.", "The empty d shell of Cs isn't projected on, so the other atoms' shares take in part of that weight.", "These states are calculated without spin–orbit coupling, which would split Cs 5p.", "The remaining notes are on the crystal's structure and ground state.", "In an intermetallic compound, boride, carbide or silicide of a transition metal, the gap in r²SCAN can be too wide as well as too narrow."], "caution": "Some of these results are doubtful; see the notes after them.", "values": {"filled_shells": {"Cs 5p": {"electrons_per_atom": 6.0, "centre_eV": -9.22, "lower_mark_eV": -9.6, "upper_mark_eV": -8.9}, "Pd 4d": {"electrons_per_atom": 9.3, "centre_eV": -1.52, "lower_mark_eV": -4.0, "upper_mark_eV": -0.5}, "C 2p": {"electrons_per_atom": 3.3, "centre_eV": -3.13, "lower_mark_eV": -8.9, "upper_mark_eV": -0.7}}, "shares_within_0.3_eV_of_the_valence_band_top_percent": {"Pd 4d": 59, "C 2p": 38, "the rest": 3}, "shares_within_0.3_eV_of_the_conduction_band_bottom_percent": {"C 2p": 34, "Pd 4d": 1, "the rest": 65}, "shares_of_the_highest_filled_state_percent": {"Pd 4d": 59, "C 2p": 38, "the rest": 3}, "shares_of_the_lowest_empty_state_percent": {"C 2p": 38, "the rest": 62}}, "structure": {"cell": {"a": 5.678, "c": 5.279}, "sites": [["Cs", "2d", "1/3", "2/3", 0.2758], ["Pd", "1a", 0, 0, 0], ["C", "2c", 0, 0, 0.3804]], "relaxed_in": "r²SCAN", "starting_structure": "a measured one from the Crystallography Open Database"}, "ground_state": {"method": "r²SCAN", "program": "our DFT code", "energy_above_hull_meV_per_atom": 0, "magnetic_order": "none"}, "notes_on_the_results": {"notes": ["The highest energy at which Cs 5p holds most of the states is −8.83 eV, and the next band begins 1.60 eV above that.", "The rest of the states lies in shells that aren't named, such as most elements' outer s, or in no orbital, as between the atoms. At the conduction-band bottom it is so large that the named shells are a poor description. Most metals' empty p shells aren't projected on, so their neighbours' counts and shares take in part of that weight."]}, "run_times": {"this_property": ["Our DFT code, r²SCAN single point with density of states (5 atoms, 5×5×5 k-mesh, 11×11×11 k-mesh for the density of states): 13 s on 4 vCPUs (AMD EPYC)."]}}